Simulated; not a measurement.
{"formula": "AgCuHgGeSe4", "space_group": "I-4", "property": "plasma frequency and Fermi velocity", "method": {"name": "r²SCAN+rVV10", "program": "The DFT code and BoltzTraP2 26.3.1", "known_error": "In our tests on 28 metals, its plasma frequencies missed the measured ones by 13% in the median and were mostly too high, most of all in the magnets Fe and FeSn, at 1.7 and 2.6 times the measured."}, "notes": ["The remaining notes are on the crystal's structure and ground state.", "r²SCAN+rVV10 puts Cu's and Ag's filled d levels too high, so such a compound's gap is typically 0.6 to 1.1 eV too narrow, and can close."], "caution": "Some of these results are doubtful; see the notes after them.", "structure": {"cell": {"a": 5.891, "c": 11.251}, "sites": [["Ag", "2a", 0, 0, 0], ["Cu", "2b", 0, 0, 0.5], ["Hg", "2c", 0, 0.5, 0.25], ["Ge", "2d", 0, 0.5, 0.75], ["Se", "8g", 0.2118, 0.2559, 0.6209]], "relaxed_in": "r²SCAN+rVV10", "starting_structure": "a calculated one from the Open Quantum Materials Database"}, "values": {"plasma_frequency_eV": null, "rms_fermi_velocity_1e5_m_per_s": null, "resistivity_times_mean_free_path_1e-16_ohm_m2": null}, "ground_state": {"method": "r²SCAN+rVV10", "program": "dft", "energy_above_hull_meV_per_atom": 12, "magnetic_order": "none"}, "notes_on_the_results": {"notes": ["BoltzTraP2 interpolated the bands from 1098 irreducible k-points. The sums over the Fermi surface are at 300 K, without spin–orbit coupling. The plasma frequency is Drude's, unscreened. All electrons are taken to have one mean free path λ, which isn't calculated. Correlations that make electrons heavier are left out. The figures below failed a check, so they are only a guide, and aren't given as values.", "The plasma frequency is 0.20 eV in the ab plane and 0.20 along c, with a root mean square of 0.20. The root-mean-square velocity is 3.42 × 10⁵ m/s.", "The resistivity times λ is 5600 × 10⁻¹⁶ Ω m² in the ab plane and 5400 along c, with a harmonic mean of 5600. A product of over 999 isn't given as a value, since it is only rough, and the k-mesh's noise can make it far too low.", "With under 0.02 states per eV and atom at the Fermi level the sums are unsure, since the k-meshes may miss or misjudge such small pockets of carriers. The valence and conduction bands overlap by next to nothing, if at all, so the number of carriers depends strongly on the temperature.", "A plasma frequency under 0.2 eV may be mostly the k-mesh's noise."]}, "run_times": {"this_property": ["r²SCAN+rVV10 single point with band energies, 7 runs (8 atoms, 245 k-points): from 15 s (bands at 67 k-points) to 84 s (bands at 1,098 k-points) on 16 vCPUs, summing to 4.6 min.", "BoltzTraP2, band interpolation and Boltzmann transport, 4 runs (8 atoms, 4 bands): from 2 s (67 irreducible k-points) to 6 s (1,098 irreducible k-points) on 4 vCPUs (Intel Xeon), summing to 14 s.", "Together these used 75 vCPU-minutes."]}}